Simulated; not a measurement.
{"formula": "SrCaTc2O8", "space_group": "I-4", "property": "electric field gradients and quadrupole couplings", "method": {"name": "r²SCAN", "program": "dft", "known_error": "In our tests on 74 crystals, none a known magnet or with a U, 83 quadrupole couplings lay typically 10% from the measured ones, but small ones can be far off, and in four salts with nearly degenerate d orbitals Fe's Mössbauer splittings were mostly 1.6 to 3 times too large."}, "notes": ["The gradients are for atoms at rest. Vzz is the tensor's principal value of largest size. A coupling is the size of eQVzz/h, for the isotope's tabulated quadrupole moment Q (Stone, IAEA, INDC(NDS)-0833, 2021). A site's number counts its element's sites in the structure's order.", "The gradients are those of the magnetic state, whose order, uneven filling of the orbitals or slight distortion can give a site a gradient or an asymmetry that the structure's symmetry forbids. Where it makes a site's atoms differ, the largest is given. An NQR line leaves out the hyperfine field of that order, which would split it.", "The remaining notes are on the crystal's structure and ground state.", "r²SCAN can choose the wrong magnetic order, or give one to a crystal that really has none."], "caution": "Some of these results are doubtful; see the notes after them.", "values": {"sites": {"Sr": {"Vzz_1e21_V_per_m2": -0.64, "asymmetry": 0.0, "isotope": "87Sr", "quadrupole_coupling_size_MHz": 4.69, "highest_NQR_line_MHz": 0.782}, "Ca": {"Vzz_1e21_V_per_m2": -0.2, "asymmetry": 0.0, "isotope": "43Ca", "quadrupole_coupling_size_MHz": 0.198, "highest_NQR_line_MHz": 0.042}, "Tc1": {"Vzz_1e21_V_per_m2": -9.12, "asymmetry": 0.0, "isotope": "99Tc", "quadrupole_coupling_size_MHz": 28.5, "highest_NQR_line_MHz": 4.74}, "Tc2": {"Vzz_1e21_V_per_m2": -4.59, "asymmetry": 0.0, "isotope": "99Tc", "quadrupole_coupling_size_MHz": 14.3, "highest_NQR_line_MHz": 2.39}, "O1": {"Vzz_1e21_V_per_m2": 5.9, "asymmetry": 0.92, "Vzz_axis": "towards a neighbouring Tc", "isotope": "17O", "quadrupole_coupling_size_MHz": 3.65, "highest_NQR_line_MHz": 0.977}, "O2": {"Vzz_1e21_V_per_m2": 5.85, "asymmetry": 0.78, "Vzz_axis": "towards a neighbouring Tc", "isotope": "17O", "quadrupole_coupling_size_MHz": 3.62, "highest_NQR_line_MHz": 0.993}}}, "structure": {"cell": {"a": 5.313, "c": 11.731}, "sites": [["Sr", "2a", 0, 0, 0], ["Ca", "2c", 0, 0.5, 0.25], ["Tc", "2b", 0, 0, 0.5], ["Tc", "2d", 0, 0.5, 0.75], ["O", "8g", 0.1357, 0.2494, 0.4208], ["O", "8g", 0.153, 0.744, 0.8258]], "relaxed_in": "r²SCAN", "starting_structure": "a calculated one from the Alexandria database"}, "ground_state": {"method": "r²SCAN", "program": "dft", "energy_above_hull_meV_per_atom": 8, "magnetic_order": "ferrimagnetic"}, "notes_on_the_results": {"notes": ["By Löwdin's projections, O1's p orbital along the axis of Vzz holds 1.48 electrons, and the two across it 1.67 each on average; O2's p orbital along the axis of Vzz holds 1.48 electrons, and the two across it 1.68 each on average. These counts move charge from anions to cations, so they compare only between sites with like neighbours, and to about 0.03 electron. In our tests an imbalance of under 0.2 electron followed the gradient poorly.", "Where the asymmetry is near 1, Vzz's sign and axis say little.", "The remaining notes are on the crystal's structure and ground state.", "Its opposed Tc moments are equal, as in an antiferromagnet, and it counts as ferrimagnetic only because no symmetry relates their sites.", "Without a U, the gap in r²SCAN of a compound with moments on an open d shell can be several times too narrow."]}, "run_times": {"this_property": ["r²SCAN single point with electric field gradients (12 atoms, 600 k-points, spin-polarised): 19 s on 16 vCPUs (AMD EPYC).", "r²SCAN single point (12 atoms, 600 k-points, spin-polarised): 19 s on 16 vCPUs (AMD EPYC).", "Together these used 10 vCPU-minutes."]}}